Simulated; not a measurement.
{"formula": "LaMg2Ni9", "space_group": "R-3m", "property": "magnetic ordering temperature, exchange couplings and magnons", "method": {"name": "r²SCAN linear response, with a classical Monte Carlo", "program": "The DFT code and UppASD 6.0.2"}, "notes": ["The spins are turned slightly, with all the electrons free to relax, and the energy is mapped on E = −Σ J e·e over pairs of unit vectors, so a positive J favours parallel spins.", "The Curie–Weiss temperature is much rougher than an ordering temperature, and can have the wrong sign where couplings compete.", "A coupling's neighbours are the number of such pairs that an atom of its first site has, on average.", "An element's sites are numbered as they come in the structure."], "caution": "Some of these results are doubtful; see the notes after them.", "values": {"curie_temperature_K": 217, "mean_field_temperature_K": 273, "curie_weiss_temperature_K": 272, "model_keeps_the_order": true, "magnon_bandwidth_meV": 560, "spin_wave_stiffness_meV_Å2": 672, "exchange_stiffness_pJ_per_m": 5.4, "mean_spins_with_what_they_induce_μB": {"Ni1": 0.25, "Ni2": 0.32, "Ni3": 0.39}, "chief_couplings": [{"pair": "Ni1–Ni3", "distance_Å": 2.38, "neighbours": 6, "J_meV": 5.1}, {"pair": "Ni3–Ni3", "distance_Å": 2.41, "neighbours": 2, "J_meV": 11.3}, {"pair": "Ni3–Ni3", "distance_Å": 2.45, "neighbours": 2, "J_meV": 7.0}, {"pair": "Ni3–Ni3", "distance_Å": 4.21, "neighbours": 4, "J_meV": 1.3}, {"pair": "Ni3–Ni3", "distance_Å": 4.76, "neighbours": 1, "J_meV": -3.0}, {"pair": "Ni2–Ni3", "distance_Å": 2.45, "neighbours": 3, "J_meV": 8.7}, {"pair": "Ni2–Ni3", "distance_Å": 2.45, "neighbours": 3, "J_meV": 5.7}, {"pair": "Ni2–Ni3", "distance_Å": 4.24, "neighbours": 6, "J_meV": 1.8}, {"pair": "Ni2–Ni2", "distance_Å": 2.81, "neighbours": 3, "J_meV": 0.49}, {"pair": "Ni1–Ni2", "distance_Å": 3.91, "neighbours": 2, "J_meV": -0.6}]}, "structure": {"cell": {"a": 4.866, "c": 23.522}, "sites": [["La", "3a", 0, 0, 0], ["Mg", "6c", 0, 0, 0.1451], ["Ni", "3b", 0, 0, 0.5], ["Ni", "6c", 0, 0, 0.3337], ["Ni", "18h", 0.1652, 0.8348, 0.248]], "relaxed_in": "r²SCAN", "starting_structure": "a measured one from the Crystallography Open Database"}, "ground_state": {"method": "r²SCAN", "program": "dft", "energy_above_hull_meV_per_atom": 8, "magnetic_order": "ferromagnetic"}, "notes_on_the_results": {"notes": ["In this calculation it is a metal. The moment on La (0.13 μB) counts as induced, and not as a spin. Induced moments are by Hirshfeld's partitioning.", "All of one atom's couplings add up to: Ni1 +40.9, Ni2 +65.3, Ni3 +75.3 meV. The model fades them out between 12 and 24 Å, and each sum is of the faded ones, though the chief couplings are given whole.", "In the model this order is stable against every small turn, so no spiral, canting or other order lies lower.", "Moments this small change their size as they turn, which the model leaves out, so the temperatures may be wrong by a factor of two or more.", "The magnons are from linear spin-wave theory without anisotropy. The higher magnons would be broadened by the electrons' spin flips. The model holds these small moments at a fixed size, so its magnons may be far off.", "The response is on a k-mesh of 500 points, with a smearing of 0.1 eV.", "A metal's distant couplings converge slowly. In our test on 142 metals of up to 16 atoms, by the force theorem, a k-mesh 1.5 times as fine, with the couplings faded out by 36 Å, changed the mean-field temperature by a median 1%. It changed those stiffnesses and magnon speeds that we would give as values by a median 3%, and one in ten by over 14%, and it reversed the order's stability against small turns in 9 of the metals.", "The remaining notes are on the crystal's structure and ground state.", "DFT often gives a metal weak moments that the real one lacks, so this one's may not be real."]}, "run_times": {"this_property": ["r²SCAN single point (12 atoms, 108 k-points, spin-polarised, light settings): 7 s on 4 vCPUs (AMD EPYC).", "r²SCAN single point with exchange couplings (12 atoms, 500 k-points, spin-polarised): 3.9 min on 16 vCPUs (Intel Xeon).", "UppASD, classical Heisenberg Monte Carlo temperature scan with the model's ground state and spin waves (9 spins and 14,640 couplings per cell, supercells of some thousands of spins): 8.9 min on 4 vCPUs (AMD EPYC).", "Together these used 99 vCPU-minutes."]}}